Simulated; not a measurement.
{"formula": "NaSb", "space_group": "P2_1/c", "property": "relaxed structure and ground state", "method": {"name": "revPBE+D3", "program": "dft", "in_general": "The crystal is relaxed with density functional theory in a plane-wave PAW code, using revPBE+D3, with spin. That is revPBE, a GGA functional, with the D3(BJ) correction for dispersion forces. DFT starts from a learned potential's guess (PET-MAD or PET-OMat) where that lies near the starting structure, and from the starting structure too where the guess goes far. A few collinear magnetic orders are tried wherever a moment survives, and the relaxation keeps the starting symmetry unless such an order lowers it. All this is at 0 K, for perfectly ordered crystals, without zero-point energy, spin–orbit coupling or a Hubbard U."}, "structure": {"cell": {"a": 6.465, "b": 6.256, "c": 11.949, "beta": 115.3}, "sites": [["Na", "4e", 0.2343, 0.0817, 0.3288], ["Na", "4e", 0.2269, 0.6701, 0.5508], ["Sb", "4e", 0.2862, 0.1701, 0.6008], ["Sb", "4e", 0.2994, 0.5788, 0.3052]], "relaxed_in": "revPBE+D3", "starting_structure": "a measured one from the Crystallography Open Database", "before_relaxation": {"space_group": "P2_1/c", "cell": {"a": 6.8, "b": 6.34, "c": 12.48, "beta": 117.6}, "sites": [["Na", "4e", 0.2108, 0.1108, 0.3251], ["Na", "4e", 0.2179, 0.6725, 0.5409], ["Sb", "4e", 0.2932, 0.1599, 0.6051], ["Sb", "4e", 0.3076, 0.6006, 0.2954]]}}, "values": {"volume_Å3_per_atom": 27.31, "density_g_per_cm3": 4.4, "formation_energy_eV_per_atom": -0.333, "band_gap_eV": 0.43, "least_direct_gap_eV": 0.63, "magnetic_order": "none"}, "measured": ["Measured at an unlisted temperature: a = 6.800 Å, b = 6.340 Å, c = 12.480 Å and β = 117.60° (Wyckoff, Crystal Structures, volume 1, 1963; COD 9008950). The relaxed volume is 8.4% smaller. In the measured cell, the relaxed fractional coordinates put every atom within 0.24 Å of its measured place."], "notes_on_the_results": {"notes": ["Relaxed NaSb: space group P2_1/c, 16 atoms in the primitive cell, 27.31 Å³ per atom, 4.40 g/cm³", "Neighbours: Na1 has 6 Sb at 3.12 to 3.28 Å and 3 Na (1 at 3.51, 1 at 3.66 and 1 at 3.71 Å). Na2 has 6 Sb at 3.18 to 3.27 Å and 4 Na at 3.40 to 3.71 Å. Sb1 has 2 Sb at 2.87 and 2.89 Å and 6 Na at 3.17 to 3.28 Å. Sb2 has 2 Sb at 2.87 and 2.89 Å and 6 Na at 3.12 to 3.27 Å.", "DFT ends in this structure both from the starting structure and from a learned potential's guess.", "Formation energy: −0.333 eV per atom, from bcc Na (space group Im-3m) and rhombohedral Sb (space group R-3m).", "Magnetism: no moments survive from a start with parallel spins.", "Band gap (revPBE+D3): 0.43 eV, indirect, from a point near k = (0.5, 0.4, 0) to a point near k = (0.29, 0.02, −0.07). The least direct gap is 0.63 eV, at a point near k = (0.5, 0.4, 0). Here k is in the reciprocal axes of the conventional cell."]}, "run_times": {"this_calculation": ["revPBE+D3 single point, 3 runs (16 atoms): from 23 s (90 k-points) to 43 s (24 k-points, spin-polarised) on 4 vCPUs (AMD EPYC), summing to 1.8 min.", "revPBE+D3 relaxation (16 atoms, 48 k-points, 9 steps): 10 s on 16 vCPUs (AMD EPYC).", "revPBE+D3 relaxation (16 atoms, 18 k-points, 6 steps): 29 s on 4 vCPUs (AMD EPYC).", "revPBE+D3 single point with band energies, 3 runs (16 atoms, 60 k-points): from 8 s (bands at 85 k-points) to 28 s (bands at 121 k-points) on 16 vCPUs, summing to 57 s.", "s-dftd3, D3 dispersion energies at several volumes (16 atoms): 1 s on 4 vCPUs (AMD EPYC).", "Together these used 27 vCPU-minutes."]}}